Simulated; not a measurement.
{"formula": "Y4Ir3", "space_group": "R-3m", "property": "Bader charges", "method": {"name": "r²SCAN, with Bader's analysis of the density", "program": "our DFT code", "known_error": "In our tests on over 100 crystals, our DFT code's and VASP's mean charges of an element differed by 0.01 e in the median, and by about 0.3 e at most, in perchlorates, where our DFT code's match a calculation with all the electrons."}, "notes": ["Sites are numbered by element in the order of the structure's list, and are given only where an element's atoms differ by 0.05 e or more.", "A Bader charge is not an oxidation state: in a salt it's usually smaller, and in an alloy it also counts how the atoms share the space.", "Our own script averages the atoms' charges, and gives any maximum of the density on a bond between two like atoms of a non-metal or metalloid to those atoms.", "Electrons between the atoms, as in an electride, count as an atom's unless the density has a maximum there.", "The values leave out spin–orbit coupling."], "values": {"mean_charges_e": {"Y": 1.6, "Ir": -2.14}, "charges_of_unlike_sites_e": {"Y1": 1.58, "Y2": 1.63, "Ir1": -1.77, "Ir2": -2.32}, "mean_basin_volumes_Å3": {"Y": 15.6, "Ir": 31.5}}, "structure": {"cell": {"a": 4.8, "c": 23.613}, "sites": [["Y", "6c", 0, 0, 0.1255], ["Y", "6c", 0, 0, 0.376], ["Ir", "3a", 0, 0, 0], ["Ir", "6c", 0, 0, 0.25]], "relaxed_in": "r²SCAN", "starting_structure": "a calculated one from the Alexandria database"}, "ground_state": {"method": "r²SCAN", "program": "our DFT code", "energy_above_hull_meV_per_atom": 0, "magnetic_order": "none"}, "run_times": {"this_property": ["Our DFT code, r²SCAN single point with Bader charges (7 atoms, 500 k-points): 16 s on 4 vCPUs (AMD EPYC)."]}}